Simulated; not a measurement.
{"formula": "RhIr4", "space_group": "R-3m", "property": "plasma frequency and Fermi velocity", "method": {"name": "r²SCAN", "program": "The DFT code and BoltzTraP2 26.3.1", "known_error": "In our tests on 28 metals, its plasma frequencies missed the measured ones by 13% in the median and were mostly too high, most of all in the magnets Fe and FeSn, at 1.7 and 2.6 times the measured."}, "notes": ["BoltzTraP2 interpolated the bands from 2236 irreducible k-points. The sums over the Fermi surface are at 300 K, without spin–orbit coupling. The plasma frequency is Drude's, unscreened. All electrons are taken to have one mean free path λ, which isn't calculated. Correlations that make electrons heavier are left out.", "The remaining notes are on the crystal's structure and ground state.", "Another structure of this formula, one from Alexandria in space group I4/m, lies 7 meV per atom below the crystal."], "structure": {"cell": {"a": 2.712, "c": 33.219}, "sites": [["Rh", "3a", 0, 0, 0], ["Ir", "6c", 0, 0, 0.2001], ["Ir", "6c", 0, 0, 0.3999]], "relaxed_in": "r²SCAN", "starting_structure": "a calculated one from the Alexandria database"}, "values": {"plasma_frequency_eV": 9.71, "rms_fermi_velocity_1e5_m_per_s": 7.32, "resistivity_times_mean_free_path_1e-16_ohm_m2": 4.0, "lowest_plasma_frequency_eV": 9.11, "highest_plasma_frequency_eV": 10.0, "resistivity_times_mean_free_path_along_best_axis_1e-16_ohm_m2": 3.75, "resistivity_times_mean_free_path_along_worst_axis_1e-16_ohm_m2": 4.63}, "ground_state": {"method": "r²SCAN", "program": "dft", "energy_above_hull_meV_per_atom": 9, "magnetic_order": "none"}, "notes_on_the_results": {"notes": ["The plasma frequency is 10.00 eV in the ab plane and 9.11 along c, with a root mean square of 9.71. On their own k-mesh, these sums have 0.95 states per eV and atom at the Fermi level.", "The resistivity times λ is 3.75 × 10⁻¹⁶ Ω m² in the ab plane and 4.63 along c, with a harmonic mean of 4.00."]}, "run_times": {"this_property": ["r²SCAN single point with band energies, 5 runs (5 atoms, 675 k-points): from 13 s (bands at 132 k-points) to 25 s (bands at 320 k-points) on 4 vCPUs, summing to 90 s.", "r²SCAN single point with band energies, 3 runs (5 atoms, 675 k-points): from 7 s (bands at 786 k-points) to 10 s (bands at 1,118 k-points) on 16 vCPUs, summing to 26 s.", "BoltzTraP2, band interpolation and Boltzmann transport, 4 runs (5 atoms): from 13 s (12 bands, 786 irreducible k-points) to 44 s (12 bands, 2,236 irreducible k-points) on 4 vCPUs (AMD EPYC), summing to 88 s.", "Together these used 19 vCPU-minutes."]}}